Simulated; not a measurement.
{"formula": "ZnSc2S4", "space_group": "Fd-3m", "property": "point defect", "of": {"defect": "Sc vacancy"}, "method": {"name": "r²SCAN supercell at one k-point, searched from several starting structures in PBEsol, corrected for its size, and set against HSE06's band edges", "program": "VASP 6.6.1, with our DFT code for the band edges and the permittivity, and pydefect 0.10.1 for the correction", "known_error": "This sort of defect wasn't checked systematically, but donors' levels deeper than 0.1 eV were 0.4 eV from measured ones on average, and anion vacancies' 0.6 eV, and localised holes were up to 0.8 eV too deep; formation energies were 0.5 eV off for Schottky and Frenkel pairs, nearly all in halides, and a like calculation of neutral oxygen vacancies was 0.8 eV off."}, "caution": "Some of these results are doubtful; see the notes after them.", "structure": {"origin_choice": 2, "cell": {"a": 10.491}, "sites": [["Zn", "8a", 0.125, 0.125, 0.125], ["Sc", "16d", 0.5, 0.5, 0.5], ["S", "32e", 0.2545, 0.2545, 0.2545]], "relaxed_in": "r²SCAN", "starting_structure": "a calculated one from the Materials Project"}, "values": {"host_band_gap_eV": 1.57, "stable_charges": [3, 1, -3], "further_charges_may_be_stable": true, "transition_levels": [{"charges": "+3/+1", "above_valence_band_eV": 0.21, "below_conduction_band_eV": 1.36}, {"charges": "+1/-3", "above_valence_band_eV": 0.98, "below_conduction_band_eV": 0.59}], "formation_energy_with_fermi_level_at_valence_band_top_eV": {"+3": 1.79, "+2": 2.06, "+1": 2.21, "-1": 4.2, "-3": 6.14}, "formation_energy_with_fermi_level_in_mid_gap_eV": 3.0, "growth_for_these_energies": {"favours_the_defect": "most", "chemical_potentials_from_elements_at_0_K_eV": {"Sc": -5.49}, "in_equilibrium_with": ["elemental S", "solid Sc₂S₃ from the Materials Project"]}, "opposite_growth": {"chemical_potentials_from_elements_at_0_K_eV": {"Sc": -2.62}, "in_equilibrium_with": ["solid Sc₂S₃ from the Materials Project", "solid Sc₃S₄ (structure by analogy)"], "adds_to_formation_energy_eV": 2.88}}, "ground_state": {"method": "r²SCAN", "program": "our DFT code", "energy_above_hull_meV_per_atom": 3, "magnetic_order": "none"}, "notes_on_the_results": {"notes": ["Charges from +3 to −3 were calculated, in a supercell of 56 atoms whose images lie 10.5 Å apart. There, at one mean-value k-point, away from Γ, VASP relaxed 43 defect structures with PBEsol, and then, with r²SCAN, the best at each charge that the defect held. A relaxation stops, often at its first step in the second functional, once it is predicted to gain under 4 meV more in the first or 8 meV in the second, and that gain is counted. One that runs out of steps may have up to 50 meV left. The size correction (after Kumagai and Oba) uses a static permittivity of 15.4.", "Aligned by the mean electrostatic potential, HSE06's valence-band top lies 0.35 eV below r²SCAN's, and its conduction-band bottom 0.28 eV above r²SCAN's, whose gap is 0.94 eV with the supercell's settings. Unless it is said below, a deep level stays put while those edges move, so its depth changes by that edge's shift.", "The level (+3/+1) takes more than one electron at once, but there the charge +2 lies 0.06 eV higher, so near that a negative U isn't shown.", "At a charge of −3, its 6 nearest S (at first 2.58 Å away) move about 0.05 Å outwards. At a charge of +1, one S atom nearby moves 2.2 Å, into the empty site, and then has 2 S at 2.09 Å. At a charge of +3, one S atom nearby moves 2.9 Å, into the empty site, and then has 3 S at 2.10 to 2.19 Å.", "At a charge of −1 it or the atoms near it can rearrange, but the best such structure that was found misses being stable by 0.02 eV where it comes nearest: its 6 nearest S (at first 2.58 Å away) move by up to 0.1 Å outwards and 0.4 Å inwards, and two S have formed a bond of 2.10 Å.", "These energies put the crystal 3 meV per atom above its competing phases of other formulas, which is within the functional's error, so it is taken as level with them, which narrows the chemical potentials' range or fixes them.", "The energy for the charge of −2 is that of a trapped hole, with its self-interaction taken out.", "At a charge of −1 or above, the vacancy's holes can bond the anions around it in many ways. So further starting structures brought those anions together, or moved one towards the empty site. The most promising new structures, if any, were also relaxed in r²SCAN, and count where it finds them clearly lower. A still lower one isn't ruled out. That near the valence-band top, and at so high a charge, (+3/+1) may not lie in the gap at all, given the error of the correction for the cell's size.", "With the Fermi level at the conduction-band bottom, Zn on Sc's site and a distant vacancy of Zn together cost 0.9 eV less, so there this vacancy may turn into such a pair.", "With the Fermi level at the valence-band top, the formation energy is 5.17 eV at a charge of −2. By these runs that charge is never stable.", "The size correction reaches 1.6 eV, so the energy at a charge of −3 is less sure. The level (+3/+1) lies inside r²SCAN's own valence band, and would leave the gap if it moved with that edge to HSE06's. At a charge of +3 it has in effect become S on Sc's site beside a vacancy of S. No barrier to that change was calculated, so a plain vacancy may persist, with other levels. Only the nearest neighbours are listed, so longer bonds may be left out.", "Separate calculations, on this crystal or similar ones, suggest that, at a charge of −3, the vacancy may have a lower structure than this search found, in which an atom of another element has left its own site for the empty one. So the values that this is estimated to change most aren't given, and others may be off by some tenths of an eV. The other values and notes are for the structures that were found, which may persist behind a barrier that wasn't calculated.", "The remaining notes are on the crystal's structure and ground state.", "Learned potentials relaxed some other structures of this formula and put them higher, and DFT didn't calculate them, so one may still be lower.", "At its size, the gap in r²SCAN is typically 20 to 40% too narrow, by our tests, and can be under half the real one."]}, "run_times": {"this_property": ["Our DFT code, r²SCAN single point (14 atoms, 3×3×3 k-mesh): 7 s on 4 vCPUs (AMD EPYC).", "Our DFT code, HSE06 single point (14 atoms, 4×4×4 k-mesh): 33 s on 16 vCPUs (AMD EPYC).", "Our DFT code, r²SCAN single point with band energies (14 atoms, 4×4×4 k-mesh, bands at 4 k-points): 10 s on 4 vCPUs (AMD EPYC).", "Our DFT code, r²SCAN DFPT Γ-point phonons, permittivity and Born charges with their ground state (14 atoms, 5×5×5 k-mesh, further k-points of its own for the field's response): 49 s on 16 vCPUs (AMD EPYC).", "pydefect, finite-size charge corrections, 49 runs: 1 to 7 s each on 4 vCPUs, summing to 1.9 min.", "Its runs, timed or not, include those on the perfect crystal, and any on an element, but not those behind its hull of competing phases."]}}